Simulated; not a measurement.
{"formula": "EuPt4Ge12", "space_group": "Im-3", "property": "electric field gradients and quadrupole couplings", "method": {"name": "r²SCAN", "program": "dft", "known_error": "These runs use the DFT code's usual PAW data, as the ground state did."}, "notes": ["The gradients are for atoms at rest. Vzz is the tensor's principal value of largest size. A coupling is the size of eQVzz/h, for the isotope's tabulated quadrupole moment Q (Stone, IAEA, INDC(NDS)-0833, 2021).", "Spin–orbit coupling is left out, which can move the gradients at and beside Eu and Pt. In our tests it moved some heavy elements' by next to nothing, and Bi's in Bi₂Se₃ by over half.", "We haven't compared a gradient at Pt with measurement, so the known error doesn't cover it.", "The gradients are those of the magnetic state, whose order, uneven filling of the orbitals or slight distortion can give a site a gradient or an asymmetry that the structure's symmetry forbids. Where it makes a site's atoms differ, the largest is given. An NQR line leaves out the hyperfine field of that order, which would split it.", "The remaining notes are on the crystal's structure and ground state.", "r²SCAN puts Eu's filled 4f levels too high, which narrows the gap of a compound of divalent Eu or closes it, and its volume can be 5% too small.", "r²SCAN can choose the wrong magnetic order in a metal."], "caution": "Some of these results are doubtful; see the notes after them.", "values": {"sites": {"Eu": {"Vzz_1e21_V_per_m2": null}, "Pt": {"Vzz_1e21_V_per_m2": 5.8, "asymmetry": 0.02, "Vzz_axis": "along ⟨111⟩"}, "Ge": {"Vzz_1e21_V_per_m2": 5.04, "asymmetry": 0.25, "isotope": "73Ge", "quadrupole_coupling_size_MHz": 23.9, "highest_NQR_line_MHz": 3.96}}}, "structure": {"cell": {"a": 8.66}, "sites": [["Eu", "2a", 0, 0, 0], ["Pt", "8c", 0.25, 0.25, 0.25], ["Ge", "24g", 0, 0.1499, 0.3541]], "relaxed_in": "r²SCAN", "starting_structure": "a calculated one from the Materials Project"}, "ground_state": {"method": "r²SCAN", "program": "dft", "energy_above_hull_meV_per_atom": 24, "magnetic_order": "antiferromagnetic"}, "notes_on_the_results": {"notes": ["In 10²¹ V/m², Vzz comes out as −0.08 (asymmetry 0.45) at Eu. That isn't given as a value, since it changes much with the k-points.", "At Pt, a coarser mesh of k-points changes the gradient by 12%.", "Among the atoms of Pt, Vzz lies along 4 different directions.", "By Löwdin's projections in the DFT code, Pt's d orbitals hold 8.91 electrons, and dxy + dx²−y² − (dxz + dyz)/2 − dz² is −0.06, with z along the axis of Vzz. These counts move charge from anions to cations, so they compare only between sites with like neighbours, and to about 0.03 electron. A positive imbalance makes Vzz more positive, but uneven p orbitals, which aren't counted, often outweigh it.", "The gradient at Pt is what is left of large parts that cancel.", "At Ge, a coarser mesh of k-points may change the gradient by up to a quarter, or by 0.04 × 10²¹ V/m² where it is small.", "The remaining notes are on the crystal's structure and ground state.", "A non-collinear magnetic order, of which none was calculated, is likely to be lower."]}, "run_times": {"this_property": ["r²SCAN single point with electric field gradients (34 atoms, 144 k-points, spin-polarised): 2.3 min on 16 vCPUs (Intel Xeon).", "r²SCAN single point with electric field gradients on a coarser k-mesh as a check (34 atoms, 96 k-points, spin-polarised): 2.9 min on 16 vCPUs (Intel Xeon).", "r²SCAN single point (34 atoms, 128 k-points, spin-polarised): 8.3 min on 16 vCPUs (AMD EPYC).", "Together these used 3.6 vCPU-hours."]}}